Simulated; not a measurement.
{"formula": "Na6Cl5F", "space_group": "C2/m", "property": "orbital make-up of the electronic states", "method": {"name": "r²SCAN, with Löwdin's projections of the states", "program": "our DFT code", "known_error": "In our tests on 61 crystals, our DFT code and VASP agreed within 0.05 eV on a centre and 1 point on a share nine times in ten, but another choice of orbitals often changes a share by 10 to 60% of itself, and typically moves a centre by 0.1 eV, or by 0.3 for an early metal's d and 0.7 for a metal's p."}, "notes": ["Our DFT code projects the states on free atoms' orbitals, made orthogonal by Löwdin's method, and our own script averages over energy, so counts and shares are approximate.", "A shell's centre is the mean energy of the middle 80% of its filled states, over all its element's atoms, and its marks are the means around their 10% and 90% points. Its count includes its share of the bonds, so a formally empty shell has one too.", "What a shell has below the lowest energy that is counted, as in the 2s bands of N, O and F, is left out, so its count can be short.", "Energies are from the valence-band top, and states are counted down to −12 eV. A shell may have gaps between its marks, so its centre is a mean and needn't be a level. Weight in a distant band can pull a mark far out, and the centre too.", "The shares of the highest filled and the lowest empty state are means over any states that are degenerate with them. Those within 0.3 eV can differ, since a flatter band nearby can outweigh that state.", "The remaining notes are on the crystal's structure and ground state.", "The gap of a halide in r²SCAN is typically 25 to 35% too narrow, by our tests."], "caution": "Some of these results are doubtful; see the notes after them.", "structure": {"cell": {"a": 6.701, "b": 11.607, "c": 6.678, "beta": 109.54}, "sites": [["Na", "4i", 0.2735, 0, 0.7312], ["Na", "8j", 0.2337, 0.3458, 0.7375], ["Cl", "2a", 0, 0, 0], ["Cl", "4g", 0, 0.3322, 0], ["Cl", "4h", 0, 0.167, 0.5], ["F", "2d", 0, 0.5, 0.5]], "relaxed_in": "r²SCAN", "starting_structure": "a calculated one from the Alexandria database"}, "values": {"filled_shells": {"Cl 3p": {"electrons_per_atom": 5.8, "centre_eV": -0.92, "lower_mark_eV": -1.8, "upper_mark_eV": -0.3}, "F 2p": {"electrons_per_atom": 5.8, "centre_eV": -1.63, "lower_mark_eV": -2.0, "upper_mark_eV": -1.1}}, "shares_within_0.3_eV_of_the_valence_band_top_percent": {"Cl 3p": 99, "the rest": 1}, "shares_within_0.3_eV_of_the_conduction_band_bottom_percent": {"Cl 3p": 2, "the rest": 98}, "shares_of_the_highest_filled_state_percent": {"Cl 3p": 99}, "shares_of_the_lowest_empty_state_percent": {"the rest": 100}}, "ground_state": {"method": "r²SCAN", "program": "our DFT code", "energy_above_hull_meV_per_atom": 43, "magnetic_order": "none"}, "notes_on_the_results": {"notes": ["The rest of the states lies in shells that aren't named, such as most elements' outer s, or in no orbital, as between the atoms. At the conduction-band bottom it is so large that the named shells are a poor description. Most metals' empty p shells aren't projected on, so their neighbours' counts and shares take in part of that weight."]}, "run_times": {"this_property": ["Our DFT code, r²SCAN single point with density of states (12 atoms, 100 k-points, 900-point k-mesh for the density of states): 31 s on 16 vCPUs (Intel Xeon)."]}}